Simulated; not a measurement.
{"material": "perovskite CaTiO₃ with 1 Mg for Ti and 1 O vacancy in 8 formula units, in the lowest arrangement found, stress-free", "wanted": "its permittivity, soft modes and gap, as a capacitor's dielectric", "series": ["perovskite ATiO₃ with 1 Mg for Ti and 1 O vacancy in 8 formula units, in the lowest arrangement found, stress-free: A changes", "perovskite CaTiO₃ with 1 M for Ti and 1 O vacancy in 8 formula units, in the lowest arrangement found, stress-free: M changes", "perovskite CaTiO₃ with 1 Mg for Ti in 8 formula units, made neutral, in the lowest arrangement found, stress-free: what makes it neutral changes"], "method": "Plane-wave PAW DFT in VASP 6.6.1 (a patched build, r10), at 0 K and without spin, in a neutral periodic cell, Ca₈Ti₇MgO₂₃. It has a cutoff of 600 eV, mostly the GW potentials, a correction for Pulay stress, and 8 k-points, moved a quarter of a step off Γ. The learned potential PET-MAD relaxed all 3 distinct arrangements of the added and missing atoms. It then searched for distortions from 40 shaken starts, and PBEsol relaxed its lowest 3 minima and went on from the lowest. Each functional relaxed the atoms and the lattice itself, and went on downhill wherever a vibration at Γ was unstable, alone or with a strain, whose stiffness was taken from the learned potential. So only distortions with this cell's period were tried. PBEsol then relaxed the cell again from forms in which some or all of its oppositely polarised chains of octahedra were made parallel. None ended in another form of this phase that was clearly lower. Force constants are by central differences: along all 114 directions in PBEsol, and along the soft and polar ones (19 in r²SCAN+rVV10 and 21 in the LDA) in the others, with PBEsol's between the rest. Optical permittivities and Born charges are by perturbation theory, which VASP doesn't have for meta-GGAs. So each permittivity that is labelled r²SCAN+rVV10 has that functional's structure and forces, but PBEsol's optical part and Born charges on that structure. For fields of 1 MV/cm, the atoms are relaxed at fixed strain under the field's forces on their zero-field Born charges, with the symmetry that the field leaves. Gaps are on a finer mesh through Γ. A hybrid's is for the r²SCAN+rVV10 structure, as PBEsol's gap there plus the hybrid's change from it on a coarse mesh. The dielectric-dependent hybrid is PBE0 with its share of exact exchange set to 1 over PBEsol's mean optical permittivity there.", "definitions": "Permittivities are relative and at fixed strain, for one domain with classical ions at 0 K, and have no part from moving walls, hopping defects or carriers. a, b and c are the conventional axes of the ideal perovskite structure, as this cell deforms them. Where it shears them, values along a, b and c are along the three perpendicular directions that lie nearest to them. A mean is a third of the trace. A numerical range is for every force constant being 0.1 eV/Å² stiffer or softer, and a permittivity is given as over a value where a direction that carries a dipole is too flat to resolve. The permittivity between two fields is the change in electric displacement over the change in field, each applied to the relaxed cell. An axis's soft mode is the lowest transverse vibration that gives at least a tenth of the ions' permittivity along it, or else the one that gives most. Where several give about a tenth, a slight change in the forces can change which that is. A negative frequency is an imaginary one. A polar distortion is one that allows a polarisation which the ions on their ideal sites wouldn't, and may be only a dopant's off-centring. Shifts are from the nearest ideal sites, less the anions' mean shift. Their polarisation has no part from the electrons, and includes that of the atoms that move around a dopant or vacancy, which isn't ferroelectricity. Space groups hold within 0.012 Å, and coordinations are Hoppe's effective ones. A cell's framework is the bonds of the cations on Ti's sites, up to 1.3 times each one's mean length. The cell counts as its phase while it keeps most of the ideal framework's bonds, gains few others, and keeps roughly its shape, so it may be tilted, distorted, or rebuilt around a dopant.", "known_errors": ["Against measurements, where the first method is judged by marks that were set beforehand. In these checks alone, a cell with any polar distortion counts as having a 1/ε of 0, since none of the measured crystals is ferroelectric.", "1/ε of titanates and KTaO₃ at room temperature, in r²SCAN+rVV10, PBEsol and the LDA: 5 values are off by a mean 46%, 61% and 32%, or with signs −43%, −61% and −12% (mark 20%). That misses. Scored again afterwards, with each polar cell's own permittivity: 5 values are off by a mean 36%, 42% and 32%, or with signs −33%, −41% and −12%.", "1/ε of rutile, titanates and BaZrO₃ under 50 K, in r²SCAN+rVV10, PBEsol and the LDA: 6 values are off by a mean 32%, 49% and 31%, or with signs −27%, −49% and −2.7% (mark 20%). That misses.", "1/ε between undoped oxides or their axes, in r²SCAN+rVV10, PBEsol and the LDA: 20 changes are off by 23%, 24% and 26% of their mean size (mark 50%); the sign is right in 20, 20 and 20 of 20 (mark 80%). That passes. Scored again afterwards, with each polar cell's own permittivity: 20 changes are off by 24%, 26% and 26% of their mean size; the sign is right in 20, 19 and 20 of 20.", "1/ε with doping or alloying, in rutile, perovskites and MgO, where Al in rutile has only a sign, in r²SCAN+rVV10, PBEsol and the LDA: 7 changes are off by 132%, 122% and 136% of their mean size (mark 50%); the sign is right in 8, 5 and 7 of 10 (mark 80%). That misses. Scored again afterwards, with each polar cell's own permittivity: 7 changes are off by 62%, 72% and 63% of their mean size; the sign is right in 8, 6 and 7 of 10.", "Whether a crystal, alloy or strained film is ferroelectric when cold, in r²SCAN+rVV10, PBEsol and the LDA: it's right in 17, 15 and 17 of 19 (mark 80%). That passes.", "SrTiO₃'s permittivity between ±1 MV/cm at room temperature, from a fit that is probably extrapolated, and which of two directions in rutile a field lowers more, in r²SCAN+rVV10, PBEsol and the LDA: 1 value is off by 39%, 54% and 17%, or with signs 39%, 54% and 17% (mark 30%); the sign is right in 1, 1 and 1 of 1 (mark 100%). That misses.", "Undoped oxides' soft modes at room temperature, in r²SCAN+rVV10, PBEsol and the LDA: 11 values are off by a mean 17%, 27% and 15%, or with signs −14%, −27% and −9% (mark 15%). That misses.", "Undoped oxides' lattice constants at room temperature, in r²SCAN+rVV10, PBEsol and the LDA: 12 values are off by a mean 0.2%, 0.3% and 1.2%, or with signs −0.2%, −0.3% and −1.2% (mark 0.5%). That passes.", "Undoped oxides' optical permittivity, which for the first method is PBEsol's on its structure, in r²SCAN+rVV10, PBEsol and the LDA: 7 values are off by a mean 15%, 16% and 15%, or with signs 15%, 16% and 15% (mark 10%). That misses.", "Undoped oxides' gaps, mostly optical ones, in HSE06, the dielectric-dependent hybrid, r²SCAN+rVV10, PBEsol and the LDA: 18 values are off by a mean 8%, 6%, 29%, 42% and 40%, or with signs −2.6%, 3.0%, −29%, −42% and −40% (mark 10%); 11 changes are off by 38%, 20%, 38%, 48% and 43% of their mean size (mark 50%); the sign is right in 10, 11, 10, 9 and 10 of 11 (mark 80%). That passes.", "Undoped CaTiO₃'s permittivity in r²SCAN+rVV10 is about 290 to 590 along its axes, against a measured 170 at room temperature (quoted by Železný and others).", "A ferroelectric cell's permittivity is that of one frozen domain. So a dopant or strain that makes it more polar can lower it here, and yet raise it at room temperature, by bringing the Curie point nearer. No such permittivity has a check against measurements.", "A finer k-mesh moved a soft mode's force constant by up to 0.1 eV/Å² in rutile, anatase and SrTiO₃, which is about 3% of a permittivity of 100, and 30% of one of 1,000. Equivalent axes can differ by as much. Four cases were repeated whole on finer meshes, which moved their gaps by under 1%.", "In the first 63 repeats in Quantum ESPRESSO, with other potentials, PBEsol's 1/ε differed by a median 3%. Soft crystals differed more: KTaO₃'s permittivity was about 330 here and 2,500 there, and BaO's 109 and 75.", "A doped cell is one arrangement, and not an average over them. So the arrangement, and the cell's shape, can decide the sign of a change, and of a trend with the share.", "The learned potential slightly favours polar forms. Of the first 135 cells that were searched again from another seed, two ended lower, by 1 and 4 meV per formula unit. "], "doubts": ["Some of these results are doubtful; see the notes after them."], "static_permittivity_along_a_b_c": {"r²SCAN+rVV10": [105, 144, 115], "PBEsol": [120, 152, 155], "LDA": [77.0, 120, 110]}, "mean_static_permittivity": {"r²SCAN+rVV10": 121, "PBEsol": 142, "LDA": 102}, "principal_static_permittivities": {"r²SCAN+rVV10": [104, 115, 145], "PBEsol": [118, 146, 163], "LDA": [76.8, 109, 121]}, "optical_permittivity_along_a_b_c": {"PBEsol on the r²SCAN+rVV10 structure": [5.62, 5.61, 5.63], "PBEsol": [5.6, 5.58, 5.62], "LDA": [5.64, 5.65, 5.68]}, "along c (the most polarisable axis in PBEsol)": {"static_permittivity's_numerical_range": {"r²SCAN+rVV10": [107, 124], "PBEsol": [141, 174], "LDA": [103, 118]}, "permittivity_between_fields_of_±1_MV_per_cm": {"r²SCAN+rVV10": 115, "PBEsol": 126, "LDA": 90.4}, "polarisation_gained_in_each_field_uC_per_cm2": {"r²SCAN+rVV10": [7.03, 13.22], "PBEsol": [7.88, 14.27], "LDA": [7.05, 8.78]}, "energy_stored_in_each_field_J_per_cm3": {"r²SCAN+rVV10": [3.19, 5.68], "PBEsol": [3.4, 5.28], "LDA": [3.17, 3.96]}}, "soft_mode_along_a_b_c_per_cm": {"r²SCAN+rVV10": [98, 54, 91], "PBEsol": [88, 52, 83], "LDA": [112, 55, 91]}, "its_share_of_the_ions'_permittivity": {"r²SCAN+rVV10": [0.36, 0.33, 0.12], "PBEsol": [0.12, 0.38, 0.43], "LDA": [0.18, 0.29, 0.14]}, "the_cell's_lowest_and_highest_optical_vibration_per_cm": {"PBEsol": [52, 870]}, "gap_eV": {"r²SCAN+rVV10": 2.71, "PBEsol": 2.35, "LDA": 2.32, "HSE06": 3.89, "dielectric-dependent hybrid": 3.97}, "dielectric-dependent_hybrid's_share_of_exact_exchange": 0.178, "space_group": {"r²SCAN+rVV10": "P1, with a polar distortion", "PBEsol": "P1, with a polar distortion", "LDA": "P1, with a polar distortion"}, "a_b_c_A": {"r²SCAN+rVV10": [3.81, 3.82, 3.821], "PBEsol": [3.804, 3.821, 3.818], "LDA": [3.765, 3.78, 3.78]}, "angles_deg": {"r²SCAN+rVV10": [89.1, 90.1, 89.9], "PBEsol": [88.9, 90.2, 89.9], "LDA": [88.7, 90.2, 89.9]}, "volume_per_formula_unit_A3": {"r²SCAN+rVV10": 55.61, "PBEsol": 55.48, "LDA": 53.78}, "mean_polar_shift_of_Ti_along_a_b_c_A": {"r²SCAN+rVV10": [-0.006, 0.047, 0.013], "PBEsol": [-0.005, 0.045, 0.011], "LDA": [-0.008, 0.036, 0.0]}, "polarisation_of_the_ions'_shifts_by_formal_charges_uC_per_cm2": {"r²SCAN+rVV10": 6.8, "PBEsol": 6.5, "LDA": 5.4}, "mean_angle_at_the_anions_that_join_octahedra_deg": {"r²SCAN+rVV10": 154.1, "PBEsol": 153.5, "LDA": 152.9}, "what_explains_them_in_r²SCAN+rVV10": {"by_element": {"Ca": {"mean_bond_A": 2.459, "shortest_bond_A": 2.263, "coordination": 7.3, "largest_shift_A": 0.34, "mean_PBEsol_born_charge_along_a_b_c_e": [2.37, 2.54, 2.39]}, "Ti": {"mean_bond_A": 1.942, "shortest_bond_A": 1.743, "coordination": 5.7, "largest_shift_A": 0.22, "mean_PBEsol_born_charge_along_a_b_c_e": [6.4, 6.15, 6.34]}, "Mg": {"mean_bond_A": 1.986, "shortest_bond_A": 1.94, "coordination": 5.0, "largest_shift_A": 0.07, "mean_PBEsol_born_charge_along_a_b_c_e": [2.7, 1.89, 2.74]}, "O": {"largest_shift_A": 0.55, "mean_PBEsol_born_charge_along_a_b_c_e": [-2.89, -2.84, -2.88]}}, "framework's_bonds": {"ideal": 46, "lost": 0, "new": 0}, "cations_on_the_sites_beside_each_anion_vacancy": ["Mg Ti"], "valence_edge": {"over_the_mean_potential_at_the_oxygen_cores_eV": 122.01, "elements'_shares": {"O": 0.93}}, "conduction_edge": {"over_the_mean_potential_at_the_oxygen_cores_eV": 124.72, "elements'_shares": {"Ti": 0.95}}}, "changes": {"from": "perovskite CaTiO₃, stress-free", "1000 over the mean static permittivity": {"r²SCAN+rVV10": 6.2, "PBEsol": 6.8, "LDA": 4.6, "methods_agree_on_the_sign": "yes", "note": "In PBEsol this change is only an estimate, since a direction in the cell that it's compared with is too flat to resolve. With a force constant of 0.02 eV/Å² there, 1000 over that cell's permittivity is 0.2, but it could be from 0 to 0.9."}, "the permittivity between fields of ±1 MV/cm along the most polarisable axis": {"r²SCAN+rVV10": -76.0, "PBEsol": -82.0, "LDA": -58.6, "methods_agree_on_the_sign": "yes"}, "the gap, in eV": {"r²SCAN+rVV10": -0.13, "PBEsol": -0.08, "LDA": -0.1, "HSE06": -0.08, "dielectric-dependent hybrid": 0.11, "methods_agree_on_the_sign": "no"}}, "r²SCAN+rVV10_structure": {"cell_A": [[7.619, 0.004, -0.009], [0.004, 7.641, 0.062], [-0.01, 0.062, 7.643]], "fractional_positions": {"Ca": "0.9871 0.9795 0.9934; 0.9924 0.9616 0.4761; 0.9954 0.4994 0.9803; 0.0013 0.4858 0.4706; 0.4960 0.0133 0.0221; 0.5118 0.0289 0.5080; 0.5056 0.5301 0.0218; 0.4981 0.5252 0.5274", "Ti": "0.2465 0.2468 0.2484; 0.2586 0.2746 0.7591; 0.2511 0.7520 0.2496; 0.7476 0.2548 0.2496; 0.7544 0.2475 0.7498; 0.7458 0.7492 0.2522; 0.7442 0.7545 0.7493", "Mg": "0.2522 0.7399 0.7539", "O": "0.2111 0.1889 0.9911; 0.9976 0.2127 0.2916; 0.2890 0.9975 0.2935; 0.2840 0.2766 0.5042; 0.0043 0.2916 0.7201; 0.2863 0.7941 0.0075; 0.9963 0.7865 0.2210; 0.2086 0.4907 0.2086; 0.2077 0.7142 0.4961; 0.9950 0.7493 0.7924; 0.2992 0.4942 0.8021; 0.7825 0.2092 0.9947; 0.4975 0.2743 0.2010; 0.7148 0.9970 0.2868; 0.7081 0.2964 0.4939; 0.4930 0.1902 0.7716; 0.7867 0.0084 0.6966; 0.7081 0.7902 0.9996; 0.5008 0.6966 0.2792; 0.7889 0.4972 0.2024; 0.7872 0.7062 0.4965; 0.5035 0.7933 0.6999; 0.7118 0.5014 0.7878"}}, "notes_on_the_results": {"doubts": ["In r²SCAN+rVV10 a field of 1 MV/cm seems to switch the cell to another polarisation or form, which may even lie slightly lower, so the permittivity between the fields includes that jump, and may not be reversible.", "In r²SCAN+rVV10, PBEsol and the LDA the cell is polar, so its permittivity may be a frozen ferroelectric's, and far from that at room temperature."]}, "run_times": ["a search with the learned potential PET-MAD (39 atoms): 236 s on 16 vCPUs (AMD EPYC).", "PBEsol relaxation in VASP, 6 runs (39 atoms): 297 to 805 s each on 32 vCPUs (AMD EPYC).", "PBEsol forces on displaced atoms in VASP, 13 runs (39 atoms): 1,022 to 2,779 s each on 32 vCPUs (AMD EPYC, Intel Xeon).", "r²SCAN+rVV10 relaxation in VASP (39 atoms): 975 s on 32 vCPUs (AMD EPYC).", "PBEsol permittivity and Born charges by perturbation theory in VASP, 2 runs (39 atoms): 1,261 to 1,328 s each on 32 vCPUs (AMD EPYC).", "r²SCAN+rVV10 forces on displaced atoms in VASP, 7 runs (39 atoms): 814 to 1,634 s each on 32 vCPUs (AMD EPYC).", "r²SCAN+rVV10 relaxation under constant forces in VASP, 4 runs (39 atoms): 1,102 to 1,513 s each on 32 vCPUs (AMD EPYC).", "PBEsol relaxation under constant forces in VASP, 2 runs (39 atoms): 904 to 964 s each on 32 vCPUs (AMD EPYC).", "LDA relaxation in VASP (39 atoms): 382 s on 32 vCPUs (AMD EPYC).", "LDA forces on displaced atoms in VASP, 4 runs (39 atoms): 304 to 1,473 s each on 32 vCPUs (AMD EPYC).", "LDA permittivity and Born charges by perturbation theory in VASP (39 atoms): 1,730 s on 32 vCPUs (Intel Xeon).", "LDA relaxation under constant forces in VASP, 2 runs (39 atoms): 310 to 714 s each on 32 vCPUs (AMD EPYC, Intel Xeon).", "r²SCAN+rVV10 levels on a fine mesh in VASP (39 atoms): 1,230 s on 32 vCPUs (AMD EPYC).", "PBEsol levels on a fine mesh in VASP, 2 runs (39 atoms): 328 to 338 s each on 32 vCPUs (AMD EPYC, Intel Xeon).", "LDA levels on a fine mesh in VASP (39 atoms): 312 s on 32 vCPUs (AMD EPYC).", "HSE06 single point in VASP (39 atoms): 1,068 s on 32 vCPUs (AMD EPYC).", "dielectric-dependent hybrid single point in VASP (39 atoms): 853 s on 32 vCPUs (AMD EPYC)."]}